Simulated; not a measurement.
{"formula": "SbF5", "space_group": "I4/m", "property": "band gap", "method": {"name": "HSE06, without phonons or spin–orbit coupling, but for the values that name the coupling", "program": "our DFT code"}, "notes": ["HSE06's band edges were sought on its k-mesh, at points where the ground state's bands lie at or near their edges, and where its own levels pointed to a narrower gap. So a place that symmetry doesn't fix is usually taken from those bands, and is only rough.", "The change that spin–orbit coupling makes to the gap is from HSE06 made self-consistent with it.", "Coordinates of k are in the reciprocal axes of the conventional cell."], "caution": "The crystal's structure or ground state is in some doubt; see the notes after the results.", "structure": {"cell": {"a": 6.253, "c": 4.047}, "sites": [["Sb", "2a", 0, 0, 0], ["F", "2b", 0, 0, 0.5], ["F", "8h", 0.0922, 0.2821, 0]], "relaxed_in": "r²SCAN+rVV10", "starting_structure": "a calculated one from the Alexandria database"}, "values": {"band_gap_eV": 6.25, "gap_type": "indirect", "valence_top_at": "near k = (0.71, 0.29, 0)", "conduction_bottom_at": "Γ", "least_direct_gap_eV": 6.61, "least_direct_gap_at": "near k = (0.08, 0.06, 0)", "band_gap_with_spin_orbit_eV": 6.26, "least_direct_gap_with_spin_orbit_eV": 6.6}, "ground_state": {"method": "r²SCAN+rVV10", "program": "our DFT code", "energy_above_hull_meV_per_atom": 0, "band_gap_eV": 4.75, "band_gap_with_spin_orbit_eV": 4.75, "magnetic_order": "none"}, "notes_on_the_results": {"notes": ["The remaining notes are on the crystal's structure and ground state.", "Only estimates put some other structures of this formula higher, so one may still be lower. They rest on stored DFT results in VASP's r²SCAN+rVV10, shifted by a fit to the scale of our DFT code's r²SCAN+rVV10. Only the shift depends on structures that a learned potential relaxed."], "on_the_method": {"known_error": "In our tests on 19 halides to which it gave over 6 eV, HSE06 was 2 eV narrower than the measured gap on average."}}, "run_times": {"this_property": ["Our DFT code, HSE06 single point with band energies, 2 runs (6 atoms): 6 s (81 k-points, bands at 6 k-points) and 6 s (45 k-points, bands at 2 k-points) on 16 vCPUs (AMD EPYC).", "Our DFT code, HSE06+SOC single point with band energies (6 atoms, 45 k-points, bands at 2 k-points): 19 s on 16 vCPUs (AMD EPYC).", "Together these used 8.3 vCPU-minutes."]}}